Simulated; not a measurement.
{"step": "AlBr* + H* → Al* + HBr*", "face": "Al₃Ta(110)", "about": "Part of a network of reactions for the thermal atomic layer deposition of Al3Ta on itself. The slab was cut from the crystal at rev-vdW-DF2's lattice (a = 3.846, c = 8.550 Å), and is 8.1 Å thick, with its lowest 57% of atoms held and Al outermost. In rev-vdW-DF2 it had the lowest surface energy of 23 endings of 9 low-index faces that aren't polar, each in its smallest cell, at chemical potentials midway between those of the film's equilibria with its two neighbouring solids. In rev-vdW-DF2's tests of this slab with Cl, CO and an adatom, a finer k-mesh than the energies' moved an energy of adsorption by up to 0.01 eV (0.7%), a wider cell (where the site was the same) by 0.01 eV (0.6%), and more held layers by 0.04 eV (2.3%), where the percentages are of those energies' mean size.", "method": "Plane-wave PAW DFT in our DFT code. rev-vdW-DF2 made the structures and vibrations, from starts that learned potentials proposed, and r²SCAN+rVV10, optB88-vdW and RPBE are single points on those structures. optB88-vdW is close kin to rev-vdW-DF2, so their agreement shows little, and RPBE has no dispersion, so it binds large fragments too weakly. A star marks what is adsorbed. Each fragment is alone in its cell on a clean face, where a film that grows is crowded and rough. Energies are electronic, with no zero-point energy unless they say so. The slab is Al66Ta18, with its lowest 48 atoms held, in a cell of 1.40 nm² by 25 Å, with a dipole correction. Its k-mesh is 2×2 shifted for structures and 3×3 for energies, which are extrapolated from a Gaussian smearing of 0.2 eV. Each energy had a search for lower electronic states. rev-vdW-DF2's also tested for a magnet, and the other methods have spin only where it found one. Wavenumbers are with the slab held still, so by the reduced mass the stretch of a bond to one of its atoms is too low, by up to about half where that atom is much the lighter. Reactants and products are each at their lowest found, and apart, from runs that aren't among those timed here. Atoms count as bonded within 1.22 times the sum of their covalent radii plus 0.1 Å, and hollows of different stacking aren't told apart.", "search": "The learned potential PET-MAD began 36 scans and 80 guesses with the bonds half made, and refined the lowest. Another learned potential climbed from 32 copies of the lowest tops. DFT tried 2 of the lowest paths, and a lower one may exist. Moves between sites and conformers are taken to be faster than the step. One calculator jumped between all these structures, which is the likely cause of any warning on its trajectory's energy.", "known_errors": ["Against 15 barriers of small molecules on Ru, Rh, Ir and NiAl, derived from measurements (three are those of functionals that match molecular beams, one of them RPBE), the mean absolute error was 0.41 eV (46% of the mean size) in rev-vdW-DF2, 0.50 (55%) in r²SCAN+rVV10, 0.35 (39%) in optB88-vdW and 0.16 (18%) in RPBE. On average rev-vdW-DF2 put the 7 from the gas 0.56 eV (77%) too low, the 5 splittings on the surface 0.29 eV (31%) too low and the 3 recombinations 0.28 eV (22%) too high. In rev-vdW-DF2, 29 differences between them of over 0.2 eV (0.87 on average) were 58% off, and 86% had the right sign. So rev-vdW-DF2 missed our pass mark (0.2 eV and 25%, with differences under 50% off and 85% right in sign). RPBE met it. Trends between faces are barely tested. No measured case had a halogen, a precursor or a large ligand, or was on Mo or a silicide.", "In all 26 whole reactions that were checked against tabulated enthalpies (of metal halides, carbonyls and RuO₄), all four methods put the way from the gaseous precursor to the film too far uphill, by a mean 1.6 to 1.9 eV a molecule (47% to 57% of the mean size). Their spread doesn't show this error, and how it's shared among the steps is unknown.", "A random 162 steps were searched again on PET-MAD alone, about three times as hard and from another seed. In rev-vdW-DF2 its top was over 0.1 eV lower (about 14% of a typical barrier) in 24, and that much higher in 11. Only 10 of the lower ones were converged saddles that lead to the products, and those were at most 0.5 eV lower.", "As a test of the program alone, VASP made r²SCAN+rVV10 single points on the same structures for 1099 steps of smaller fragments without spin. Its barriers differed from our DFT code's by a mean 0.004 eV (0.6% of their mean size), and by at most 0.03."], "outcome": "On the lowest proposed path DFT couldn't converge this step's saddle, so the barrier is only an estimate, which may be too high or too low. The top is no stationary point: DFT relaxed it with its reacting coordinates held where PET-MAD's path was highest, and with springs on any other bond within the adsorbate that was about to part. Its distances from the slab were held too, as a first relaxation slid away from that point or was otherwise unsound. ", "reaction_energy_eV": {"rev-vdW-DF2": 1.06, "r²SCAN+rVV10": 1.12, "optB88-vdW": 1.14, "RPBE": 0.91, "range": "0.23 eV, 22% of their mean size (0.08 eV without RPBE)", "signs": "agree"}, "in_rev-vdW-DF2": {"apart": {"AlBr*": "Al to 4 Al and 1 Ta", "H*": "H to 2 Al", "Al*": "Al to 5 Al", "HBr*": "no bond to the slab"}, "at_the_top": {"bonds_to_the_slab_Å": {"Al1–Al(s)": [2.61, 2.79, 2.82, 2.83, 2.85]}, "own_bonds_Å": {"Br2–H3": 1.45}, "bader_charge_e": -0.12, "bader_charges_e": {"Al1": -0.01, "Br2": -0.23, "H3": 0.12}, "work_function_eV": {"clean": 4.01, "with_it": 4.09}, "largest_move_of_a_slab_atom_Å": 0.25, "wavenumbers_cm-1": "206i 70i 23 49 95 112 211 219 2159", "structure_Å": "Al1 0.00 0.00 1.31; Br2 -4.04 -0.93 2.84; H3 -3.73 0.02 1.79; Al(s) 0.03 0.02 -1.30; Al(s) 1.38 2.15 0.06; Al(s) -1.31 -2.12 0.04; Al(s) -1.31 2.15 0.05; Al(s) 1.38 -2.13 0.06"}}, "notes_on_the_results": {"doubts": ["AlBr* moves an atom of the slab by 0.83 Å, so it doesn't simply lie on the face as that was cut."]}, "run_times": ["a search for a fragment's poses with the learned potential PET-MAD (86 atoms): 157 s on 16 vCPUs (Intel Xeon).", "a search for a step's saddles with the learned potential PET-MAD (87 atoms): 2,903 s on 16 vCPUs (AMD EPYC).", "rev-vdW-DF2 search for a saddle and its ends in our DFT code, with the learned potential PET-MAD choosing the steps (87 atoms): 3,191 s on 16 vCPUs (AMD EPYC).", "rev-vdW-DF2 relaxation of a slab in our DFT code (84 atoms): 35 s on 16 vCPUs (AMD EPYC).", "rev-vdW-DF2 single point on a slab in our DFT code, with a search for lower electronic states, 3 runs (84 to 87 atoms): 18 to 240 s each on 16 vCPUs (AMD EPYC).", "r²SCAN+rVV10 single point on a slab in our DFT code, with a search for lower electronic states, 2 runs (84 to 87 atoms): 116 to 126 s each on 16 vCPUs (AMD EPYC).", "optB88-vdW single point on a slab in our DFT code, with a search for lower electronic states, 2 runs (84 to 87 atoms): 29 to 84 s each on 16 vCPUs (AMD EPYC, Intel Xeon).", "RPBE single point on a slab in our DFT code, with a search for lower electronic states, 2 runs (84 to 87 atoms): 28 to 32 s each on 16 vCPUs (AMD EPYC).", "searches for saddles and their ends with a learned potential, and not DFT (87 atoms): 22 s on one shared H100.", "rev-vdW-DF2 relaxation of a held top in our DFT code, with the learned potential PET-MAD choosing the steps (87 atoms): 146 s on 16 vCPUs (Intel Xeon).", "rev-vdW-DF2 force constants of an adsorbate by finite differences in our DFT code (87 atoms): 247 s on 16 vCPUs (AMD EPYC)."]}